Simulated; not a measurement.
{"material": "amorphous Ga₂Zr₂O₇ on GaN", "family": "amorphous insulators on GaN and silicon carbide", "design": {"channel": "GaN", "host": "Zr", "guest": "Ga", "share": 0.5, "nitrogen": 0}, "what": "one periodic stack of amorphous Ga₂Zr₂O₇ and GaN(0001), with two interfaces", "formula": "Ga140Zr20H18N120O79", "method": "Quenched from the melt with the learned potential PET-MAD, and partly relaxed in r²SCAN with the channel's inner planes held. The barriers use this stack's line-up, HSE06 edges for the channel, and dielectric-dependent PBE0 edges for the vibrating glass. The channel is two mirrored halves, whose backs are capped with hydrogen and face each other across a gap.", "check_against_measurements": {"summary": "Barriers for holes were compared with 18 photoemission values from three groups, mostly of simple oxides on GaN. A change of insulator within one group's values was 0.63 eV off, against 1.03 eV for predicting no change, but among the metal oxides alone it was hardly better than predicting no change. Barriers for electrons failed the same check (1.6 eV off, no better than no change), and oxynitrides, the interface's own dipole and the other properties are unchecked.", "properties": {"barrier for holes": {"bar": "missed, with an error in a change of 0.63 eV, where 0.5 was allowed and predicting no change gives 1.03", "least_change_taken_as_resolved": "0.65 eV"}}, "failed": {"barrier for electrons": "an error in a change of 1.63 eV, against a bar of 0.50 and 1.60 for predicting no change"}}, "known_limit": "Against 12 measured cases on GaN and SiC, ten of this method's conduction edges were within about 0.8 eV, as often high as low. MgO's was about 3 eV too low, and that of an oxide of Al and Ti 1.5 eV too high. So a change in the barrier for electrons between insulators was no better than predicting none.", "caveats": ["By our own rule, a cell is partly crystallised if its cations' strongest Bragg peak is over half a perfect crystal's. Glassy ones have 0.15 to 0.4 of it, and some lie between.", "The hybrid's gaps of these glasses can miss those of real films by about 2 eV either way. Silica's is 9.9 eV against a measured 8.9 (Afanas'ev and Stesmans, 2000), and MgO's barriers on GaN are 2.3 eV for holes and 0.1 for electrons, against a measured 1.2 and 2.8 (Supardan and colleagues, 2019)."], "against_photoemission": "This very pair wasn't compared. In the check's Ga₂O₃ on GaN, the insulator's conduction edge over the channel's valence edge is 0.38 eV below one group's measured value, and the barrier for holes is within 0.1 eV of one group's measured value. In the check's ZrO₂ on GaN, the insulator's conduction edge over the channel's valence edge is 0.32 eV below one group's measured value, and the barrier for holes is 0.75 eV above one group's measured value. This design may miss by another amount.", "quench_ps": 13.8, "partly_crystallised": false, "strongest_bragg_peak_of_the_cations": 0.204, "barriers_ev": {"electrons": 1.095, "holes": 1.4}, "r2scan_gap_at_one_k_point_ev": 2.336, "largest_force_left_ev_angstrom": 0.101, "structure_from_learned_potential": {"lattice_angstrom": [[9.567, 5.524, 0.0], [-9.567, 5.524, 0.0], [0.0, 0.0, 46.002]], "sites_fractional": [["Ga", 0.9999, 0.4981, 0.61], ["Ga", 0.1652, 0.8334, 0.6089], ["Ga", 0.0053, 0.9997, 0.6071], ["Ga", 0.1715, 0.3364, 0.613], ["Ga", 0.3339, 0.6681, 0.6068], ["Ga", 0.3352, 0.1661, 0.6096], ["Ga", 0.5019, 0.5046, 0.6111], ["Ga", 0.6695, 0.8321, 0.6084], ["Ga", 0.5007, 0.9984, 0.6094], ["Ga", 0.6714, 0.333, 0.6108], ["Ga", 0.8345, 0.6637, 0.6083], ["Ga", 0.8384, 0.1643, 0.6098], ["N", 0.1641, 0.6659, 0.5956], ["N", 0.3341, 0.9996, 0.5951], ["N", 0.1713, 0.1716, 0.5963], ["N", 0.3344, 0.4993, 0.5962], ["N", 0.5039, 0.8343, 0.5952], ["N", 0.5036, 0.3364, 0.5979], ["N", 0.667, 0.6649, 0.5951], ["N", 0.8368, 0.9996, 0.5953], ["N", 0.6704, 0.1649, 0.5965], ["N", 0.8337, 0.4965, 0.5953], ["N", 0.0001, 0.8311, 0.5947], ["N", 0.0048, 0.3316, 0.5967], ["Ga", 0.1655, 0.6664, 0.5532], ["Ga", 0.3334, 1.0, 0.5532], ["Ga", 0.1679, 0.1686, 0.5537], ["Ga", 0.3332, 0.4988, 0.5537], ["Ga", 0.501, 0.8341, 0.553], ["Ga", 0.501, 0.3343, 0.5544], ["Ga", 0.6663, 0.666, 0.5532], ["Ga", 0.8335, 0.0002, 0.5531], ["Ga", 0.6674, 0.1665, 0.5538], ["Ga", 0.8333, 0.499, 0.5533], ["Ga", 1.0, 0.8327, 0.5528], ["Ga", 0.0013, 0.333, 0.5541], ["N", 0.0, 0.5, 0.5395], ["N", 0.1667, 0.8333, 0.5395], ["N", 0.0, 0.0, 0.5395], ["N", 0.1667, 0.3333, 0.5395], ["N", 0.3333, 0.6667, 0.5395], ["N", 0.3333, 0.1667, 0.5395], ["N", 0.5, 0.5, 0.5395], ["N", 0.6667, 0.8333, 0.5395], ["N", 0.5, 0.0, 0.5395], ["N", 0.6667, 0.3333, 0.5395], ["N", 0.8333, 0.6667, 0.5395], ["N", 0.8333, 0.1667, 0.5395], ["Ga", 0.0, 0.5, 0.497], ["Ga", 0.1667, 0.8333, 0.497], ["Ga", 0.0, 0.0, 0.497], ["Ga", 0.1667, 0.3333, 0.497], ["Ga", 0.3333, 0.6667, 0.497], ["Ga", 0.3333, 0.1667, 0.497], ["Ga", 0.5, 0.5, 0.497], ["Ga", 0.6667, 0.8333, 0.497], ["Ga", 0.5, 0.0, 0.497], ["Ga", 0.6667, 0.3333, 0.497], ["Ga", 0.8333, 0.6667, 0.497], ["Ga", 0.8333, 0.1667, 0.497], ["N", 0.1667, 0.6667, 0.4831], ["N", 0.3333, 1.0, 0.4831], ["N", 0.1667, 0.1667, 0.4831], ["N", 0.3333, 0.5, 0.4831], ["N", 0.5, 0.8333, 0.4831], ["N", 0.5, 0.3333, 0.4831], ["N", 0.6667, 0.6667, 0.4831], ["N", 0.8333, 1.0, 0.4831], ["N", 0.6667, 0.1667, 0.4831], ["N", 0.8333, 0.5, 0.4831], ["N", 0.0, 0.8333, 0.4831], ["N", 1.0, 0.3333, 0.4831], ["Ga", 0.1667, 0.6667, 0.4405], ["Ga", 0.3333, 1.0, 0.4405], ["Ga", 0.1667, 0.1667, 0.4405], ["Ga", 0.3333, 0.5, 0.4405], ["Ga", 0.5, 0.8333, 0.4405], ["Ga", 0.5, 0.3333, 0.4405], ["Ga", 0.6667, 0.6667, 0.4405], ["Ga", 0.8333, 1.0, 0.4405], ["Ga", 0.6667, 0.1667, 0.4405], ["Ga", 0.8333, 0.5, 0.4405], ["Ga", 0.0, 0.8333, 0.4405], ["Ga", 1.0, 0.3333, 0.4405], ["N", 0.0, 0.5, 0.4266], ["N", 0.1667, 0.8333, 0.4266], ["N", 0.0, 0.0, 0.4266], ["N", 0.1667, 0.3333, 0.4266], ["N", 0.3333, 0.6667, 0.4266], ["N", 0.3333, 0.1667, 0.4266], ["N", 0.5, 0.5, 0.4266], ["N", 0.6667, 0.8333, 0.4266], ["N", 0.5, 0.0, 0.4266], ["N", 0.6667, 0.3333, 0.4266], ["N", 0.8333, 0.6667, 0.4266], ["N", 0.8333, 0.1667, 0.4266], ["Ga", 0.0, 0.5, 0.3841], ["Ga", 0.1667, 0.8333, 0.3841], ["Ga", 0.0, 0.0, 0.3841], ["Ga", 0.1667, 0.3333, 0.3841], ["Ga", 0.3333, 0.6667, 0.3841], ["Ga", 0.3333, 0.1667, 0.3841], ["Ga", 0.5, 0.5, 0.3841], ["Ga", 0.6667, 0.8333, 0.3841], ["Ga", 0.5, 0.0, 0.3841], ["Ga", 0.6667, 0.3333, 0.3841], ["Ga", 0.8333, 0.6667, 0.3841], ["Ga", 0.8333, 0.1667, 0.3841], ["N", 0.1667, 0.6667, 0.3702], ["N", 0.3333, 1.0, 0.3702], ["N", 0.1667, 0.1667, 0.3702], ["N", 0.3333, 0.5, 0.3702], ["N", 0.5, 0.8333, 0.3702], ["N", 0.5, 0.3333, 0.3702], ["N", 0.6667, 0.6667, 0.3702], ["N", 0.8333, 1.0, 0.3702], ["N", 0.6667, 0.1667, 0.3702], ["N", 0.8333, 0.5, 0.3702], ["N", 0.0, 0.8333, 0.3702], ["N", 1.0, 0.3333, 0.3702], ["H", 0.3333, 1.0, 0.348], ["H", 0.1667, 0.1667, 0.348], ["H", 0.3333, 0.5, 0.348], ["H", 0.5, 0.8333, 0.348], ["H", 0.6667, 0.6667, 0.348], ["H", 0.6667, 0.1667, 0.348], ["H", 0.8333, 0.5, 0.348], ["H", 0.0, 0.8333, 0.348], ["H", 1.0, 0.3333, 0.348], ["Ga", 0.0019, 0.5049, 0.0003], ["Ga", 0.1671, 0.8325, 0.0022], ["Ga", 0.9923, 0.9971, 0.0009], ["Ga", 0.1637, 0.3355, 0.002], ["Ga", 0.3339, 0.6658, 0.9999], ["Ga", 0.3242, 0.1662, 0.0002], ["Ga", 0.5014, 0.5023, 0.9986], ["Ga", 0.6639, 0.8381, 0.0008], ["Ga", 0.4954, 0.0035, 0.9999], ["Ga", 0.6662, 0.3371, 0.9987], ["Ga", 0.8383, 0.6712, 0.0007], ["Ga", 0.826, 0.17, 0.9975], ["N", 0.1691, 0.6667, 0.015], ["N", 0.3304, 0.0037, 0.0145], ["N", 0.1589, 0.1654, 0.0144], ["N", 0.335, 0.499, 0.0144], ["N", 0.4963, 0.8358, 0.0139], ["N", 0.4958, 0.3327, 0.0124], ["N", 0.6682, 0.6707, 0.0134], ["N", 0.8301, 0.0053, 0.0137], ["N", 0.6616, 0.1697, 0.0139], ["N", 0.834, 0.5024, 0.0142], ["N", 0.0015, 0.8373, 0.0148], ["N", 0.9944, 0.3339, 0.0135], ["Ga", 0.1672, 0.6661, 0.0568], ["Ga", 0.3336, 0.0009, 0.0566], ["Ga", 0.1658, 0.1663, 0.0567], ["Ga", 0.3343, 0.5001, 0.0565], ["Ga", 0.4992, 0.8337, 0.0563], ["Ga", 0.4999, 0.3334, 0.0556], ["Ga", 0.6668, 0.667, 0.056], ["Ga", 0.8329, 0.0014, 0.0562], ["Ga", 0.6664, 0.1673, 0.0559], ["Ga", 0.8335, 0.4999, 0.0563], ["Ga", 0.0001, 0.8339, 0.0569], ["Ga", 0.9983, 0.3329, 0.0561], ["N", 0.0, 0.5, 0.0704], ["N", 0.1667, 0.8333, 0.0704], ["N", 0.0, 0.0, 0.0704], ["N", 0.1667, 0.3333, 0.0704], ["N", 0.3333, 0.6667, 0.0704], ["N", 0.3333, 0.1667, 0.0704], ["N", 0.5, 0.5, 0.0704], ["N", 0.6667, 0.8333, 0.0704], ["N", 0.5, 0.0, 0.0704], ["N", 0.6667, 0.3333, 0.0704], ["N", 0.8333, 0.6667, 0.0704], ["N", 0.8333, 0.1667, 0.0704], ["Ga", 0.0, 0.5, 0.1129], ["Ga", 0.1667, 0.8333, 0.1129], ["Ga", 0.0, 0.0, 0.1129], ["Ga", 0.1667, 0.3333, 0.1129], ["Ga", 0.3333, 0.6667, 0.1129], ["Ga", 0.3333, 0.1667, 0.1129], ["Ga", 0.5, 0.5, 0.1129], ["Ga", 0.6667, 0.8333, 0.1129], ["Ga", 0.5, 0.0, 0.1129], ["Ga", 0.6667, 0.3333, 0.1129], ["Ga", 0.8333, 0.6667, 0.1129], ["Ga", 0.8333, 0.1667, 0.1129], ["N", 0.1667, 0.6667, 0.1268], ["N", 0.3333, 1.0, 0.1268], ["N", 0.1667, 0.1667, 0.1268], ["N", 0.3333, 0.5, 0.1268], ["N", 0.5, 0.8333, 0.1268], ["N", 0.5, 0.3333, 0.1268], ["N", 0.6667, 0.6667, 0.1268], ["N", 0.8333, 1.0, 0.1268], ["N", 0.6667, 0.1667, 0.1268], ["N", 0.8333, 0.5, 0.1268], ["N", 0.0, 0.8333, 0.1268], ["N", 1.0, 0.3333, 0.1268], ["Ga", 0.1667, 0.6667, 0.1694], ["Ga", 0.3333, 1.0, 0.1694], ["Ga", 0.1667, 0.1667, 0.1694], ["Ga", 0.3333, 0.5, 0.1694], ["Ga", 0.5, 0.8333, 0.1694], ["Ga", 0.5, 0.3333, 0.1694], ["Ga", 0.6667, 0.6667, 0.1694], ["Ga", 0.8333, 1.0, 0.1694], ["Ga", 0.6667, 0.1667, 0.1694], ["Ga", 0.8333, 0.5, 0.1694], ["Ga", 0.0, 0.8333, 0.1694], ["Ga", 1.0, 0.3333, 0.1694], ["N", 0.0, 0.5, 0.1833], ["N", 0.1667, 0.8333, 0.1833], ["N", 0.0, 0.0, 0.1833], ["N", 0.1667, 0.3333, 0.1833], ["N", 0.3333, 0.6667, 0.1833], ["N", 0.3333, 0.1667, 0.1833], ["N", 0.5, 0.5, 0.1833], ["N", 0.6667, 0.8333, 0.1833], ["N", 0.5, 0.0, 0.1833], ["N", 0.6667, 0.3333, 0.1833], ["N", 0.8333, 0.6667, 0.1833], ["N", 0.8333, 0.1667, 0.1833], ["Ga", 0.0, 0.5, 0.2258], ["Ga", 0.1667, 0.8333, 0.2258], ["Ga", 0.0, 0.0, 0.2258], ["Ga", 0.1667, 0.3333, 0.2258], ["Ga", 0.3333, 0.6667, 0.2258], ["Ga", 0.3333, 0.1667, 0.2258], ["Ga", 0.5, 0.5, 0.2258], ["Ga", 0.6667, 0.8333, 0.2258], ["Ga", 0.5, 0.0, 0.2258], ["Ga", 0.6667, 0.3333, 0.2258], ["Ga", 0.8333, 0.6667, 0.2258], ["Ga", 0.8333, 0.1667, 0.2258], ["N", 0.1667, 0.6667, 0.2397], ["N", 0.3333, 1.0, 0.2397], ["N", 0.1667, 0.1667, 0.2397], ["N", 0.3333, 0.5, 0.2397], ["N", 0.5, 0.8333, 0.2397], ["N", 0.5, 0.3333, 0.2397], ["N", 0.6667, 0.6667, 0.2397], ["N", 0.8333, 1.0, 0.2397], ["N", 0.6667, 0.1667, 0.2397], ["N", 0.8333, 0.5, 0.2397], ["N", 0.0, 0.8333, 0.2397], ["N", 1.0, 0.3333, 0.2397], ["H", 0.3333, 1.0, 0.2619], ["H", 0.1667, 0.1667, 0.2619], ["H", 0.3333, 0.5, 0.2619], ["H", 0.5, 0.8333, 0.2619], ["H", 0.6667, 0.6667, 0.2619], ["H", 0.6667, 0.1667, 0.2619], ["H", 0.8333, 0.5, 0.2619], ["H", 0.0, 0.8333, 0.2619], ["H", 1.0, 0.3333, 0.2619], ["O", 0.2063, 0.368, 0.6536], ["O", 0.6685, 0.2983, 0.6507], ["O", 0.5363, 0.7543, 0.7701], ["Ga", 0.7381, 0.4614, 0.7353], ["O", 0.1112, 0.8752, 0.9135], ["Zr", 0.3812, 0.7861, 0.8798], ["O", 0.8405, 0.5194, 0.9167], ["O", 0.5862, 0.2127, 0.8538], ["Ga", 0.7111, 0.549, 0.9402], ["O", 0.0577, 0.6402, 0.8056], ["O", 0.6902, 0.3782, 0.9593], ["O", 0.7525, 0.0755, 0.7582], ["Ga", 0.9178, 0.3625, 0.8364], ["O", 0.1506, 0.3232, 0.9618], ["Ga", 0.8562, 0.9869, 0.6641], ["O", 0.3238, 0.2121, 0.7568], ["Ga", 0.2161, 0.3809, 0.8249], ["O", 0.3031, 0.3393, 0.852], ["Zr", 0.534, 0.6869, 0.8163], ["O", 0.2897, 0.7913, 0.7802], ["Zr", 0.6269, 0.6829, 0.7412], ["O", 0.2684, 0.0554, 0.7992], ["O", 0.809, 0.0153, 0.913], ["O", 0.9703, 0.4592, 0.6485], ["O", 0.006, 0.3045, 0.7008], ["O", 0.3406, 0.6286, 0.9612], ["O", 0.6745, 0.615, 0.8234], ["Ga", 0.4035, 0.3497, 0.7292], ["O", 0.3145, 0.7304, 0.6982], ["O", 0.7838, 0.1729, 0.9589], ["O", 0.4188, 0.9711, 0.9054], ["O", 0.7271, 0.5914, 0.7112], ["O", 0.4808, 0.9766, 0.7457], ["O", 0.0091, 0.8396, 0.8122], ["Zr", 0.8705, 0.6427, 0.8042], ["Ga", 0.1718, 0.1345, 0.7822], ["Ga", 0.9352, 0.1888, 0.8981], ["O", 0.1548, 0.6065, 0.7414], ["O", 0.5361, 0.5218, 0.9585], ["O", 0.5379, 0.6779, 0.7016], ["Ga", 0.653, 0.1351, 0.7356], ["O", 0.1763, 0.8223, 0.9626], ["Zr", 0.1986, 0.8539, 0.8135], ["O", 0.5001, 0.7933, 0.9159], ["O", 0.8633, 0.2125, 0.8631], ["O", 0.2938, 0.4072, 0.709], ["Ga", 0.5785, 0.9399, 0.778], ["Zr", 0.6141, 0.9994, 0.9302], ["O", 0.2689, 0.1364, 0.9602], ["Ga", 0.9312, 0.1868, 0.7798], ["Zr", 0.9757, 0.9251, 0.732], ["Zr", 0.6656, 0.0789, 0.8385], ["O", 0.0144, 0.0843, 0.7589], ["O", 0.3473, 0.502, 0.9132], ["Ga", 0.5076, 0.6544, 0.9371], ["Ga", 0.1217, 0.1599, 0.9451], ["O", 0.6597, 0.8562, 0.9606], ["O", 0.5781, 0.9575, 0.8708], ["Ga", 0.3213, 0.8365, 0.6658], ["Zr", 0.3638, 0.573, 0.6777], ["O", 0.1177, 0.2069, 0.9064], ["Ga", 0.1431, 0.2647, 0.6882], ["Zr", 0.3445, 0.3396, 0.8925], ["O", 0.3315, 0.152, 0.6498], ["Zr", 0.1723, 0.5722, 0.7859], ["Zr", 0.2892, 0.9892, 0.935], ["Zr", 0.7005, 0.6708, 0.6739], ["O", 0.1864, 0.6571, 0.9093], ["O", 0.6612, 0.1513, 0.6967], ["O", 0.2791, 0.8408, 0.85], ["O", 0.3696, 0.1746, 0.9054], ["O", 0.6411, 0.9025, 0.815], ["O", 0.1663, 0.8441, 0.6496], ["O", 0.8547, 0.1477, 0.6516], ["O", 0.0283, 0.3707, 0.7659], ["O", 0.8708, 0.6893, 0.9611], ["O", 0.8364, 0.8774, 0.6971], ["Ga", 0.02, 0.4319, 0.7293], ["O", 0.3172, 0.976, 0.6945], ["O", 0.5161, 0.3374, 0.8099], ["O", 0.3326, 0.5338, 0.7999], ["O", 0.4904, 0.2988, 0.7025], ["O", 0.0168, 0.0008, 0.6474], ["O", 0.5072, 0.5478, 0.6515], ["O", 0.1131, 0.8613, 0.7364], ["O", 0.4778, 0.9885, 0.6491], ["O", 0.5522, 0.4286, 0.8837], ["O", 0.9731, 0.9947, 0.9591], ["O", 0.8612, 0.4224, 0.7136], ["Zr", 0.6252, 0.4183, 0.8458], ["O", 0.8187, 0.6447, 0.6474], ["Ga", 0.5162, 0.1579, 0.8906], ["Zr", 0.4742, 0.1903, 0.7835], ["O", 0.7004, 0.8371, 0.6481], ["O", 0.4729, 0.0037, 0.96], ["O", 0.629, 0.2769, 0.7514], ["O", 0.0305, 0.5258, 0.9601], ["O", 0.4352, 0.679, 0.8516], ["Zr", 0.1746, 0.4946, 0.9342], ["Ga", 0.8105, 0.3397, 0.9353], ["Ga", 0.1745, 0.005, 0.6687], ["O", 0.5357, 0.4886, 0.7526], ["O", 0.1196, 0.0916, 0.6983], ["O", 0.1002, 0.22, 0.8046], ["O", 0.5331, 0.0583, 0.8018], ["O", 0.6707, 0.1947, 0.912], ["O", 0.6998, 0.6999, 0.921], ["Ga", 0.8109, 0.8767, 0.9367], ["O", 0.8184, 0.7942, 0.7574], ["O", 0.8331, 0.552, 0.7676], ["Zr", 0.0292, 0.6856, 0.9312], ["O", 0.8307, 0.2181, 0.809], ["Zr", 0.8454, 0.3137, 0.6743], ["Zr", 0.4953, 0.1621, 0.6767], ["Zr", 0.2753, 0.8256, 0.7332], ["O", 0.8271, 0.4715, 0.8356], ["O", 0.1035, 0.4586, 0.8288], ["O", 0.9744, 0.3512, 0.9171], ["O", 0.329, 0.6828, 0.6463]]}, "structure_after_r2scan": {"lattice_angstrom": [[9.567, 5.524, 0.0], [-9.567, 5.524, 0.0], [0.0, 0.0, 46.002]], "sites_fractional": [["Ga", 0.9995, 0.4974, 0.6104], ["Ga", 0.1652, 0.833, 0.6091], ["Ga", 0.0053, 0.9995, 0.6072], ["Ga", 0.1714, 0.336, 0.613], ["Ga", 0.3335, 0.6677, 0.6072], ["Ga", 0.3351, 0.1659, 0.6097], ["Ga", 0.5017, 0.5047, 0.6112], ["Ga", 0.669, 0.8315, 0.6085], ["Ga", 0.5002, 0.9978, 0.6096], ["Ga", 0.6708, 0.3321, 0.6109], ["Ga", 0.8344, 0.6634, 0.6085], ["Ga", 0.8381, 0.1637, 0.6098], ["N", 0.1638, 0.6654, 0.5958], ["N", 0.3339, 0.9995, 0.5952], ["N", 0.1714, 0.1714, 0.5963], ["N", 0.3343, 0.4994, 0.5963], ["N", 0.5035, 0.8338, 0.5953], ["N", 0.5035, 0.3362, 0.5979], ["N", 0.667, 0.6646, 0.5951], ["N", 0.8368, 0.9993, 0.5953], ["N", 0.6701, 0.1643, 0.5965], ["N", 0.8336, 0.4961, 0.5955], ["N", 0.0001, 0.8309, 0.5949], ["N", 0.0045, 0.3314, 0.5968], ["Ga", 0.1654, 0.6663, 0.5534], ["Ga", 0.3334, 1.0, 0.5533], ["Ga", 0.1679, 0.1687, 0.5537], ["Ga", 0.3332, 0.4989, 0.5538], ["Ga", 0.5008, 0.834, 0.5531], ["Ga", 0.501, 0.3343, 0.5544], ["Ga", 0.6663, 0.666, 0.5533], ["Ga", 0.8336, 0.0002, 0.5531], ["Ga", 0.6673, 0.1664, 0.5539], ["Ga", 0.8333, 0.4991, 0.5535], ["Ga", 1.0, 0.8326, 0.5529], ["Ga", 0.0013, 0.3331, 0.5542], ["N", 0.0, 0.5, 0.5395], ["N", 0.1667, 0.8333, 0.5395], ["N", 0.0, 0.0, 0.5395], ["N", 0.1667, 0.3333, 0.5395], ["N", 0.3333, 0.6667, 0.5395], ["N", 0.3333, 0.1667, 0.5395], ["N", 0.5, 0.5, 0.5395], ["N", 0.6667, 0.8333, 0.5395], ["N", 0.5, 0.0, 0.5395], ["N", 0.6667, 0.3333, 0.5395], ["N", 0.8333, 0.6667, 0.5395], ["N", 0.8333, 0.1667, 0.5395], ["Ga", 0.0, 0.5, 0.497], ["Ga", 0.1667, 0.8333, 0.497], ["Ga", 0.0, 0.0, 0.497], ["Ga", 0.1667, 0.3333, 0.497], ["Ga", 0.3333, 0.6667, 0.497], ["Ga", 0.3333, 0.1667, 0.497], ["Ga", 0.5, 0.5, 0.497], ["Ga", 0.6667, 0.8333, 0.497], ["Ga", 0.5, 0.0, 0.497], ["Ga", 0.6667, 0.3333, 0.497], ["Ga", 0.8333, 0.6667, 0.497], ["Ga", 0.8333, 0.1667, 0.497], ["N", 0.1667, 0.6667, 0.4831], ["N", 0.3333, 1.0, 0.4831], ["N", 0.1667, 0.1667, 0.4831], ["N", 0.3333, 0.5, 0.4831], ["N", 0.5, 0.8333, 0.4831], ["N", 0.5, 0.3333, 0.4831], ["N", 0.6667, 0.6667, 0.4831], ["N", 0.8333, 1.0, 0.4831], ["N", 0.6667, 0.1667, 0.4831], ["N", 0.8333, 0.5, 0.4831], ["N", 0.0, 0.8333, 0.4831], ["N", 1.0, 0.3333, 0.4831], ["Ga", 0.1667, 0.6667, 0.4405], ["Ga", 0.3333, 1.0, 0.4405], ["Ga", 0.1667, 0.1667, 0.4405], ["Ga", 0.3333, 0.5, 0.4405], ["Ga", 0.5, 0.8333, 0.4405], ["Ga", 0.5, 0.3333, 0.4405], ["Ga", 0.6667, 0.6667, 0.4405], ["Ga", 0.8333, 1.0, 0.4405], ["Ga", 0.6667, 0.1667, 0.4405], ["Ga", 0.8333, 0.5, 0.4405], ["Ga", 0.0, 0.8333, 0.4405], ["Ga", 1.0, 0.3333, 0.4405], ["N", 0.0, 0.5, 0.4266], ["N", 0.1667, 0.8333, 0.4266], ["N", 0.0, 0.0, 0.4266], ["N", 0.1667, 0.3333, 0.4266], ["N", 0.3333, 0.6667, 0.4266], ["N", 0.3333, 0.1667, 0.4266], ["N", 0.5, 0.5, 0.4266], ["N", 0.6667, 0.8333, 0.4266], ["N", 0.5, 0.0, 0.4266], ["N", 0.6667, 0.3333, 0.4266], ["N", 0.8333, 0.6667, 0.4266], ["N", 0.8333, 0.1667, 0.4266], ["Ga", 0.0, 0.5, 0.3841], ["Ga", 0.1667, 0.8333, 0.3841], ["Ga", 0.0, 0.0, 0.3841], ["Ga", 0.1667, 0.3333, 0.3841], ["Ga", 0.3333, 0.6667, 0.3841], ["Ga", 0.3333, 0.1667, 0.3841], ["Ga", 0.5, 0.5, 0.3841], ["Ga", 0.6667, 0.8333, 0.3841], ["Ga", 0.5, 0.0, 0.3841], ["Ga", 0.6667, 0.3333, 0.3841], ["Ga", 0.8333, 0.6667, 0.3841], ["Ga", 0.8333, 0.1667, 0.3841], ["N", 0.1667, 0.6667, 0.3702], ["N", 0.3333, 1.0, 0.3702], ["N", 0.1667, 0.1667, 0.3702], ["N", 0.3333, 0.5, 0.3702], ["N", 0.5, 0.8333, 0.3702], ["N", 0.5, 0.3333, 0.3702], ["N", 0.6667, 0.6667, 0.3702], ["N", 0.8333, 1.0, 0.3702], ["N", 0.6667, 0.1667, 0.3702], ["N", 0.8333, 0.5, 0.3702], ["N", 0.0, 0.8333, 0.3702], ["N", 1.0, 0.3333, 0.3702], ["H", 0.3333, 1.0, 0.348], ["H", 0.1667, 0.1667, 0.348], ["H", 0.3333, 0.5, 0.348], ["H", 0.5, 0.8333, 0.348], ["H", 0.6667, 0.6667, 0.348], ["H", 0.6667, 0.1667, 0.348], ["H", 0.8333, 0.5, 0.348], ["H", 0.0, 0.8333, 0.348], ["H", 1.0, 0.3333, 0.348], ["Ga", 0.0022, 0.5034, 0.0003], ["Ga", 0.1672, 0.8312, 0.0023], ["Ga", 0.9926, 0.9963, 0.0009], ["Ga", 0.164, 0.3339, 0.0019], ["Ga", 0.3336, 0.6641, 1.0], ["Ga", 0.3246, 0.1646, 0.0003], ["Ga", 0.5016, 0.5012, 0.9989], ["Ga", 0.6642, 0.837, 0.0009], ["Ga", 0.4959, 0.0021, 0.0001], ["Ga", 0.6664, 0.336, 0.9988], ["Ga", 0.8384, 0.6701, 0.0007], ["Ga", 0.8261, 0.1686, 0.9976], ["N", 0.1692, 0.6655, 0.015], ["N", 0.3308, 0.0025, 0.0145], ["N", 0.1595, 0.1642, 0.0144], ["N", 0.335, 0.4976, 0.0145], ["N", 0.4965, 0.8343, 0.0139], ["N", 0.496, 0.3315, 0.0125], ["N", 0.6687, 0.6699, 0.0135], ["N", 0.8307, 0.0043, 0.0137], ["N", 0.662, 0.1688, 0.0139], ["N", 0.8345, 0.5016, 0.0142], ["N", 0.0018, 0.8364, 0.0148], ["N", 0.995, 0.3327, 0.0135], ["Ga", 0.1672, 0.6659, 0.0568], ["Ga", 0.3337, 0.0007, 0.0566], ["Ga", 0.1658, 0.1662, 0.0567], ["Ga", 0.3342, 0.4999, 0.0565], ["Ga", 0.4992, 0.8335, 0.0563], ["Ga", 0.4998, 0.3332, 0.0557], ["Ga", 0.6669, 0.667, 0.0561], ["Ga", 0.833, 0.0014, 0.0562], ["Ga", 0.6663, 0.1672, 0.056], ["Ga", 0.8336, 0.4999, 0.0563], ["Ga", 0.0001, 0.8338, 0.0569], ["Ga", 0.9984, 0.3328, 0.056], ["N", 0.0, 0.5, 0.0704], ["N", 0.1667, 0.8333, 0.0704], ["N", 0.0, 0.0, 0.0704], ["N", 0.1667, 0.3333, 0.0704], ["N", 0.3333, 0.6667, 0.0704], ["N", 0.3333, 0.1667, 0.0704], ["N", 0.5, 0.5, 0.0704], ["N", 0.6667, 0.8333, 0.0704], ["N", 0.5, 0.0, 0.0704], ["N", 0.6667, 0.3333, 0.0704], ["N", 0.8333, 0.6667, 0.0704], ["N", 0.8333, 0.1667, 0.0704], ["Ga", 0.0, 0.5, 0.1129], ["Ga", 0.1667, 0.8333, 0.1129], ["Ga", 0.0, 0.0, 0.1129], ["Ga", 0.1667, 0.3333, 0.1129], ["Ga", 0.3333, 0.6667, 0.1129], ["Ga", 0.3333, 0.1667, 0.1129], ["Ga", 0.5, 0.5, 0.1129], ["Ga", 0.6667, 0.8333, 0.1129], ["Ga", 0.5, 0.0, 0.1129], ["Ga", 0.6667, 0.3333, 0.1129], ["Ga", 0.8333, 0.6667, 0.1129], ["Ga", 0.8333, 0.1667, 0.1129], ["N", 0.1667, 0.6667, 0.1268], ["N", 0.3333, 1.0, 0.1268], ["N", 0.1667, 0.1667, 0.1268], ["N", 0.3333, 0.5, 0.1268], ["N", 0.5, 0.8333, 0.1268], ["N", 0.5, 0.3333, 0.1268], ["N", 0.6667, 0.6667, 0.1268], ["N", 0.8333, 1.0, 0.1268], ["N", 0.6667, 0.1667, 0.1268], ["N", 0.8333, 0.5, 0.1268], ["N", 0.0, 0.8333, 0.1268], ["N", 1.0, 0.3333, 0.1268], ["Ga", 0.1667, 0.6667, 0.1694], ["Ga", 0.3333, 1.0, 0.1694], ["Ga", 0.1667, 0.1667, 0.1694], ["Ga", 0.3333, 0.5, 0.1694], ["Ga", 0.5, 0.8333, 0.1694], ["Ga", 0.5, 0.3333, 0.1694], ["Ga", 0.6667, 0.6667, 0.1694], ["Ga", 0.8333, 1.0, 0.1694], ["Ga", 0.6667, 0.1667, 0.1694], ["Ga", 0.8333, 0.5, 0.1694], ["Ga", 0.0, 0.8333, 0.1694], ["Ga", 1.0, 0.3333, 0.1694], ["N", 0.0, 0.5, 0.1833], ["N", 0.1667, 0.8333, 0.1833], ["N", 0.0, 0.0, 0.1833], ["N", 0.1667, 0.3333, 0.1833], ["N", 0.3333, 0.6667, 0.1833], ["N", 0.3333, 0.1667, 0.1833], ["N", 0.5, 0.5, 0.1833], ["N", 0.6667, 0.8333, 0.1833], ["N", 0.5, 0.0, 0.1833], ["N", 0.6667, 0.3333, 0.1833], ["N", 0.8333, 0.6667, 0.1833], ["N", 0.8333, 0.1667, 0.1833], ["Ga", 0.0, 0.5, 0.2258], ["Ga", 0.1667, 0.8333, 0.2258], ["Ga", 0.0, 0.0, 0.2258], ["Ga", 0.1667, 0.3333, 0.2258], ["Ga", 0.3333, 0.6667, 0.2258], ["Ga", 0.3333, 0.1667, 0.2258], ["Ga", 0.5, 0.5, 0.2258], ["Ga", 0.6667, 0.8333, 0.2258], ["Ga", 0.5, 0.0, 0.2258], ["Ga", 0.6667, 0.3333, 0.2258], ["Ga", 0.8333, 0.6667, 0.2258], ["Ga", 0.8333, 0.1667, 0.2258], ["N", 0.1667, 0.6667, 0.2397], ["N", 0.3333, 1.0, 0.2397], ["N", 0.1667, 0.1667, 0.2397], ["N", 0.3333, 0.5, 0.2397], ["N", 0.5, 0.8333, 0.2397], ["N", 0.5, 0.3333, 0.2397], ["N", 0.6667, 0.6667, 0.2397], ["N", 0.8333, 1.0, 0.2397], ["N", 0.6667, 0.1667, 0.2397], ["N", 0.8333, 0.5, 0.2397], ["N", 0.0, 0.8333, 0.2397], ["N", 1.0, 0.3333, 0.2397], ["H", 0.3333, 1.0, 0.2619], ["H", 0.1667, 0.1667, 0.2619], ["H", 0.3333, 0.5, 0.2619], ["H", 0.5, 0.8333, 0.2619], ["H", 0.6667, 0.6667, 0.2619], ["H", 0.6667, 0.1667, 0.2619], ["H", 0.8333, 0.5, 0.2619], ["H", 0.0, 0.8333, 0.2619], ["H", 1.0, 0.3333, 0.2619], ["O", 0.2051, 0.367, 0.6536], ["O", 0.6678, 0.2971, 0.6508], ["O", 0.5307, 0.7496, 0.7702], ["Ga", 0.7357, 0.4581, 0.7352], ["O", 0.1113, 0.8705, 0.9138], ["Zr", 0.3808, 0.7812, 0.8801], ["O", 0.8421, 0.5163, 0.917], ["O", 0.5799, 0.1985, 0.854], ["Ga", 0.7108, 0.5449, 0.9402], ["O", 0.0513, 0.6276, 0.8065], ["O", 0.6899, 0.3753, 0.9595], ["O", 0.7493, 0.0695, 0.758], ["Ga", 0.9162, 0.3537, 0.8363], ["O", 0.1518, 0.3187, 0.9617], ["Ga", 0.8557, 0.9861, 0.6638], ["O", 0.3217, 0.2044, 0.7557], ["Ga", 0.2193, 0.3757, 0.8247], ["O", 0.3184, 0.3433, 0.8511], ["Zr", 0.5319, 0.6799, 0.8168], ["O", 0.2827, 0.7831, 0.7809], ["Zr", 0.6221, 0.6789, 0.7412], ["O", 0.2597, 0.0384, 0.7973], ["O", 0.8088, 0.0107, 0.9133], ["O", 0.9703, 0.4588, 0.6489], ["O", 0.0038, 0.3004, 0.7009], ["O", 0.3385, 0.6235, 0.9614], ["O", 0.6653, 0.5988, 0.8238], ["Ga", 0.402, 0.3466, 0.7293], ["O", 0.3129, 0.7299, 0.6988], ["O", 0.784, 0.1704, 0.9589], ["O", 0.4206, 0.9687, 0.9054], ["O", 0.724, 0.589, 0.7113], ["O", 0.4755, 0.9784, 0.747], ["O", 0.999, 0.8242, 0.8149], ["Zr", 0.8629, 0.6289, 0.8056], ["Ga", 0.1725, 0.1298, 0.7815], ["Ga", 0.9347, 0.1838, 0.8983], ["O", 0.1519, 0.6017, 0.7419], ["O", 0.5366, 0.5196, 0.9589], ["O", 0.5359, 0.6764, 0.7016], ["Ga", 0.6513, 0.1306, 0.7354], ["O", 0.1763, 0.8177, 0.9629], ["Zr", 0.1893, 0.8423, 0.8145], ["O", 0.4974, 0.7889, 0.9168], ["O", 0.8617, 0.2061, 0.8636], ["O", 0.293, 0.4047, 0.7088], ["Ga", 0.5786, 0.9349, 0.7785], ["Zr", 0.6142, 0.9958, 0.9303], ["O", 0.2684, 0.131, 0.9604], ["Ga", 0.9306, 0.18, 0.7795], ["Zr", 0.9732, 0.9222, 0.7315], ["Zr", 0.665, 0.0703, 0.8391], ["O", 0.0131, 0.0808, 0.7588], ["O", 0.3484, 0.4958, 0.9133], ["Ga", 0.5064, 0.6492, 0.937], ["Ga", 0.123, 0.1555, 0.9449], ["O", 0.6608, 0.8541, 0.9607], ["O", 0.5787, 0.9479, 0.8712], ["Ga", 0.3204, 0.8362, 0.6665], ["Zr", 0.3627, 0.5716, 0.6778], ["O", 0.119, 0.2032, 0.9062], ["Ga", 0.1419, 0.2628, 0.6879], ["Zr", 0.3437, 0.3333, 0.8923], ["O", 0.3315, 0.1527, 0.65], ["Zr", 0.17, 0.5653, 0.7862], ["Zr", 0.2903, 0.9843, 0.9351], ["Zr", 0.6998, 0.6706, 0.674], ["O", 0.1867, 0.6516, 0.9097], ["O", 0.6593, 0.1476, 0.6966], ["O", 0.2762, 0.8325, 0.8505], ["O", 0.3626, 0.1656, 0.9059], ["O", 0.6413, 0.8944, 0.8155], ["O", 0.1661, 0.8442, 0.6497], ["O", 0.8537, 0.1471, 0.6515], ["O", 0.0266, 0.3651, 0.7661], ["O", 0.8701, 0.6863, 0.961], ["O", 0.836, 0.8761, 0.6964], ["Ga", 0.0183, 0.4273, 0.7295], ["O", 0.3163, 0.9763, 0.6946], ["O", 0.5064, 0.3146, 0.8088], ["O", 0.3317, 0.5296, 0.8001], ["O", 0.4928, 0.2987, 0.7028], ["O", 0.0174, 0.0018, 0.6474], ["O", 0.5065, 0.5475, 0.6515], ["O", 0.1091, 0.8559, 0.7364], ["O", 0.4765, 0.9873, 0.6492], ["O", 0.5506, 0.4065, 0.8847], ["O", 0.9731, 0.9919, 0.9592], ["O", 0.8599, 0.4193, 0.7137], ["Zr", 0.6123, 0.4005, 0.8448], ["O", 0.8189, 0.6465, 0.6476], ["Ga", 0.515, 0.1582, 0.8912], ["Zr", 0.468, 0.1711, 0.7818], ["O", 0.6993, 0.8369, 0.648], ["O", 0.4734, 0.0002, 0.9602], ["O", 0.6297, 0.2736, 0.7516], ["O", 0.0304, 0.5204, 0.9602], ["O", 0.434, 0.672, 0.8522], ["Zr", 0.1746, 0.4895, 0.9342], ["Ga", 0.8101, 0.3363, 0.9353], ["Ga", 0.1752, 0.0051, 0.6689], ["O", 0.5294, 0.4858, 0.7531], ["O", 0.1196, 0.0908, 0.6984], ["O", 0.1048, 0.2152, 0.8047], ["O", 0.5325, 0.0491, 0.8027], ["O", 0.6693, 0.1914, 0.9123], ["O", 0.6984, 0.6954, 0.921], ["Ga", 0.8107, 0.872, 0.9369], ["O", 0.8145, 0.7966, 0.7562], ["O", 0.8271, 0.551, 0.7676], ["Zr", 0.0298, 0.6818, 0.9314], ["O", 0.832, 0.2072, 0.8093], ["Zr", 0.8441, 0.3121, 0.6743], ["Zr", 0.4946, 0.161, 0.6768], ["Zr", 0.2706, 0.8211, 0.734], ["O", 0.8155, 0.4537, 0.8353], ["O", 0.1028, 0.4491, 0.8294], ["O", 0.9743, 0.3463, 0.9172], ["O", 0.3282, 0.6824, 0.6467]]}, "definitions": "The barrier for holes is the channel's valence edge less the insulator's, and that for electrons is the insulator's conduction edge less the channel's. By our own rule, the glass's valence edge passes over one filled level for every 20 anions, which in oxides usually puts it 0.2 to 0.7 eV under the highest, and with nitrogen can put it further. Its conduction edge passes over up to as many empty levels that are spread over fewer than ten atoms.", "run_times": ["r²SCAN and HSE06 on the channel's crystal (4 atoms): 11 s on 16 vCPUs (Intel Xeon).", "melt, quench and vibrations of the glass with PET-MAD, 6 runs (110 atoms): 1,661 to 1,994 s each on 4 vCPUs (AMD EPYC).", "r²SCAN relaxation of the glass in the DFT code, 6 runs (110 atoms): 145 to 671 s each on 16 vCPUs (AMD EPYC, Intel Xeon).", "levels of the glass in the DFT code, once with HSE06 and twice with dielectric-dependent PBE0, 6 runs (110 atoms): 253 to 833 s each on 16 vCPUs (AMD EPYC, Intel Xeon).", "melt and quench of the insulator on the channel with PET-MAD, 10 runs (287 atoms): 957 to 2,162 s each on 16 vCPUs (AMD EPYC).", "r²SCAN relaxation of the stack in the DFT code, 10 runs (377 atoms): 324 to 609 s each on 16 vCPUs (AMD EPYC, Intel Xeon)."]}